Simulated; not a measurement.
{"formula": "Li2Ca3N6", "space_group": "Pmma", "property": "orbital make-up of the electronic states", "method": {"name": "r²SCAN, with Löwdin's projections of the states", "program": "our DFT code", "known_error": "In our tests on 61 crystals, our DFT code and VASP agreed within 0.05 eV on a centre and 1 point on a share nine times in ten, but another choice of orbitals often changes a share by 10 to 60% of itself, and typically moves a centre by 0.1 eV, or by 0.3 for an early metal's d and 0.7 for a metal's p."}, "notes": ["Our DFT code projects the states on free atoms' orbitals, made orthogonal by Löwdin's method, and our own script averages over energy, so counts and shares are approximate.", "A shell's centre is the mean energy of the middle 80% of its filled states, over all its element's atoms, and its marks are the means around their 10% and 90% points. Its count includes its share of the bonds, so a formally empty shell has one too.", "What a shell has below the lowest energy that is counted, as in the 2s bands of N, O and F, is left out, so its count can be short.", "Energies are from the Fermi level, and states are counted down to −12 eV. A shell may have gaps between its marks, so its centre is a mean and needn't be a level. Weight in a distant band can pull a mark far out, and the centre too.", "Densities of states are of both spins, and are converged to about 5%, except beside narrow peaks and in dips. Those at the Fermi level are averaged over about 0.1 eV, so beside a steep edge they take in its tail.", "The rest of the states lies in shells that aren't named, such as most elements' outer s, or in no orbital, as between the atoms. Most metals' empty p shells aren't projected on, so their neighbours' counts and shares take in part of that weight.", "The empty d shell of Ca is projected on for the shares, and not for the counts.", "The d shell of Ca is wide enough to take in part of the neighbours' states, so its weight at the Fermi level can be too high."], "caution": "The crystal's structure or ground state is in some doubt; see the notes after the results.", "structure": {"cell": {"a": 4.778, "b": 14.042, "c": 8.1}, "sites": [["Li", "4g", 0, 0.167, 0], ["Li", "4h", 0, 0.3326, 0.5], ["Ca", "2e", 0.25, 0, 0.1801], ["Ca", "2f", 0.25, 0.5, 0.6811], ["Ca", "4k", 0.25, 0.1615, 0.6615], ["Ca", "4k", 0.25, 0.3407, 0.1583], ["N", "4k", 0.25, 0.0463, 0.8928], ["N", "4k", 0.25, 0.1738, 0.2328], ["N", "4k", 0.25, 0.2188, 0.3726], ["N", "4k", 0.25, 0.2805, 0.8738], ["N", "4k", 0.25, 0.3276, 0.7339], ["N", "4k", 0.25, 0.4539, 0.3926]], "relaxed_in": "r²SCAN", "starting_structure": "a measured one from the Crystallography Open Database"}, "values": {"filled_shells": {"N 2p": {"electrons_per_atom": 3.9, "centre_eV": -5.34, "lower_mark_eV": -8.2, "upper_mark_eV": -0.8}}, "states_at_the_fermi_level_per_eV_per_atom": 0.26, "mean_states_per_eV_per_atom_in_ranges_from_the_fermi_level": {"−1.5 to 0 eV": 0.41, "−0.3 to 0 eV": 0.33, "0 to 0.3 eV": 0.35, "0 to 1.5 eV": 0.33}, "shares_at_the_fermi_level_percent": {"N 2p": 62, "Ca 3d": 23, "the rest": 14}, "states_at_the_fermi_level_per_eV_per_atom_of_its_element": {"Ca 3d": 0.22, "N 2p": 0.29}}, "ground_state": {"method": "r²SCAN", "program": "our DFT code", "energy_above_hull_meV_per_atom": 74, "magnetic_order": "ferrimagnetic", "kind_of_order_is_decided_in_this_method": false}, "notes_on_the_results": {"notes": ["Within 1.5 eV of the Fermi level the density of states, per eV and atom and averaged over about 0.1 eV, is highest (0.57) at −1.35 eV. It stays above half of that from −1.58 to −0.12 eV, which reaches beyond those 1.5 eV. Within 1.5 eV of the Fermi level it is lowest (0.091) at the upper end of that range.", "The remaining notes are on the crystal's structure and ground state.", "The crystal's structure is within 0.1 Å of space group P6_3/mcm.", "The magnetic order is undecided, since the lowest states are too close to rank with confidence. DFT often gives a metal weak moments that the real one lacks, so this one's may not be real.", "In its magnetic order, a distortion shifts atoms by up to 0.02 Å, which is averaged out in the structure that is given."]}, "run_times": {"this_property": ["Our DFT code, r²SCAN single point with density of states, 2 runs (44 atoms, 120 k-points, 560-point k-mesh for the density of states, spin-polarised): 9.9 to 11 min each on 16 vCPUs (AMD EPYC).", "Of these, the runs added for the analysis of the shells (methods run: r²SCAN) used 2.6 vCPU-hours.", "Of these, the runs added for the analysis of the Fermi level (methods run: r²SCAN) used 2.8 vCPU-hours.", "A calculation may also rest on runs that weren't added for it."]}}